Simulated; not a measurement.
{"formula": "Sc2Si2O7", "space_group": "C2/m", "property": "relaxed structure and formation energy", "method": {"name": "r²SCAN", "program": "dft", "known_error": "On oxides and halides in our tests, it missed measured formation enthalpies by 0.07 eV per atom and volumes by 1% on average. Its competing phases and elements may have used one too. Put on one zero, their energies agreed within 0.13 meV per atom in nine of ten, but about one magnetic run in fifty ended in another state."}, "notes": ["A learned potential took the relaxation's first steps, and DFT finished it. No distortion of lower symmetry was looked for, except any that an order of spins or orbitals brings, so the crystal may be unstable against one.", "The hull is built from a list of measured and predicted phases of these elements, in the same method. Most of those were relaxed by a learned potential and then loosely by DFT, which in a few left the potential's cell as it was.", "In our tests the cohesive energies of 22 transition metals missed by 0.4 eV per atom on average, and a compound carries its elements' errors in proportion.", "A label such as O1 counts that element's sites, in the structure's order.", "The formation energy is relative to hcp Sc (ferromagnetic in r²SCAN, unlike the real metal; the moments lower that metal by about 40 meV per Sc atom), diamond Si and O₂ molecules.", "The gap in r²SCAN is typically 20 to 30% too narrow, by our tests."], "structure": {"cell": {"a": 6.514, "b": 8.5, "c": 4.688, "beta": 102.81}, "sites": [["Sc", "4g", 0, 0.3097, 0], ["Si", "4i", 0.2239, 0, 0.408], ["O", "2c", 0, 0, 0.5], ["O", "4i", 0.3939, 0, 0.7204], ["O", "8j", 0.2359, 0.1575, 0.2131]], "relaxed_in": "r²SCAN", "before_relaxation": {"source": "a measured one from the Crystallography Open Database", "space_group": "C2/m", "cell": {"a": 6.503, "b": 8.498, "c": 4.682, "beta": 102.77}, "sites": [["Sc", "4g", 0, 0.3094, 0], ["Si", "4i", 0.2238, 0, 0.4084], ["O", "2c", 0, 0, 0.5], ["O", "4i", 0.3934, 0, 0.7208], ["O", "8j", 0.2358, 0.1576, 0.2137]]}}, "values": {"formation_energy_eV_per_atom": -3.441, "energy_above_hull_meV_per_atom": 0, "cohesive_energy_eV_per_atom": 6.83, "band_gap_eV": 4.95, "gap_is_direct": false, "least_direct_gap_eV": 5.13, "density_g_per_cm3": 3.39, "volume_Å3_per_atom": 11.5, "magnetic_order": "none", "dimensions_of_bonding": 3, "is_polar": false, "nearest_neighbours_Å": {"Si–O": 1.61, "Sc–O": 2.09}, "neighbours": {"Sc": "6 O (2 at 2.09, 2 at 2.10 and 2 at 2.19 Å)", "Si": "4 O (1 at 1.61 and 3 at 1.63 Å) [SiO₄ tetrahedron, angles 104 to 113°]", "O1": "2 Si at 1.61 Å (180° apart)", "O2": "1 Si at 1.63 Å and 2 Sc at 2.10 Å", "O3": "1 Si at 1.63 Å and 2 Sc at 2.09 and 2.19 Å"}, "shortest_distances_of_other_pairs_Å": {"Si–Si": 3.22, "Sc–Sc": 3.23, "Sc–Si": 3.32}, "lowest_mixture_of_other_formulas": [{"formula": "Sc2SiO5", "space_group": "C2/c", "share_of_atoms": 0.727, "formation_energy_eV_per_atom": -3.556, "structure_is_from": "the Materials Project"}, {"formula": "SiO2", "space_group": "P3_221", "share_of_atoms": 0.273, "formation_energy_eV_per_atom": -3.021, "structure_is_from": "the Materials Project"}], "energy_above_that_mixture_meV_per_atom": -31}, "measured": ["Measured at an unlisted temperature: a = 6.503 Å, b = 8.498 Å, c = 4.682 Å and β = 102.77° (Kristallografiya 17, 857, 1972; COD 1528085). The relaxed volume is 0.3% larger. In the measured cell, the relaxed fractional coordinates put every atom within 0.01 Å of its measured place.", "The measured isotropic Young's modulus is 229 ± 14 GPa, at room temperature, by nanoindentation, on a polycrystal (Toher et al., arXiv:2303.02540, 2023).", "The measured thermal conductivity of the lattice is 9.3 W/(m K), at room temperature, by steady-state thermoreflectance, on a polycrystal (Toher et al., arXiv:2303.02540, 2023).", "Measured: density 3.39 g/cm³.", "Measured: density 3.3 g/cm³ (thortveitite).", "Measured: volume 11.47 Å³/atom (diffraction)."], "notes_on_the_results": {"notes": ["Through its 6 O, Sc shares edges with 3 Sc, and corners with 6 Si. Through its 4 O, Si shares corners with 6 Sc and 1 Si (Si–O–Si 180°).", "Another structure of this formula, one built by analogy in space group P2_1/c, lies 3 meV per atom above the crystal, which counts as a tie, and has nearly the same volume.", "The relaxed crystal is itself among the listed phases, one from the Materials Project, and the Materials Project or the COD lists a sample in its space group.", "No moments survive from a start with parallel spins.", "The band gap is indirect, from Γ to the zone-boundary point k = (0, 1, 0). The least direct gap lies at the zone-boundary point k = (0, 1, 0). Here k is in the reciprocal axes of the conventional cell."]}, "run_times": {"relaxation_and_ground_state": ["r²SCAN single point, 2 runs (11 atoms): 7 s (80 k-points, spin-polarised) and 11 s (324 k-points) on 4 vCPUs (Intel Xeon 6975P-C).", "r²SCAN relaxation (11 atoms, 80 k-points, 4 steps): 8 s on 4 vCPUs (Intel Xeon Platinum 8488C).", "r²SCAN single point with band energies, 2 runs (11 atoms, 80 k-points): 3 s (bands at 11 k-points) and 14 s (bands at 145 k-points) on 4 vCPUs.", "Together these used 2.9 vCPU-minutes."]}}